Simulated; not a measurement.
{"formula": "Eu2BN2I", "space_group": "P2_1/m", "property": "band gap", "method": {"name": "HSE06, without phonons or spin–orbit coupling", "program": "our DFT code", "known_error": "In our tests on three rock-salt chalcogenides of divalent europium, HSE06's gap was 1 to 1.5 eV narrower than the measured one, and we have no test on its other compounds."}, "notes": ["The least direct gap is taken within one spin.", "With divalent europium this gap depends on the code: VASP's is usually about 0.3 eV narrower than our DFT code's.", "Spin–orbit coupling, which is left out, may narrow this gap.", "In our tests on 207 iodides, it took 0.2 eV off the gap in the median, and up to 0.5.", "HSE06's band edges were sought on its k-mesh, at points where the ground state's bands lie at or near their edges, and where its own levels pointed to a narrower gap. So a place that symmetry doesn't fix is usually taken from those bands, and is only rough.", "HSE06 with spin–orbit coupling isn't set up here for magnets.", "Coordinates of k are in the reciprocal axes of the conventional cell.", "The remaining notes are on the crystal's structure and ground state.", "r²SCAN can make the volume of a compound of divalent Eu 5% too small.", "r²SCAN puts europium's filled 4f states too high, so the real gap may be much wider than r²SCAN's.", "The ground state's two gaps alone don't show whether spin–orbit coupling has inverted the bands.", "r²SCAN can choose the wrong magnetic order, or give one to a crystal that really has none."], "structure": {"cell": {"a": 10.22, "b": 4.117, "c": 13.045, "beta": 91.71}, "sites": [["Eu", "2e", 0.0782, 0.25, 0.4029], ["Eu", "2e", 0.1953, 0.25, 0.8858], ["Eu", "2e", 0.6015, 0.25, 0.3258], ["Eu", "2e", 0.6551, 0.25, 0.8659], ["B", "2e", 0.1619, 0.25, 0.648], ["B", "2e", 0.5801, 0.25, 0.102], ["N", "2e", 0.0524, 0.25, 0.5892], ["N", "2e", 0.2712, 0.25, 0.7081], ["N", "2e", 0.4743, 0.25, 0.1604], ["N", "2e", 0.6927, 0.25, 0.0516], ["I", "2e", 0.076, 0.25, 0.1417], ["I", "2e", 0.6527, 0.25, 0.5951]], "relaxed_in": "r²SCAN", "starting_structure": "a calculated one from the Materials Project"}, "values": {"band_gap_eV": 1.91, "gap_type": "indirect", "valence_top_at": "near k = (0.04, 0.28, 0.17)", "conduction_bottom_at": "Γ", "least_direct_gap_eV": 1.97, "least_direct_gap_at": "Γ", "band_gap_with_spin_orbit_eV": null}, "ground_state": {"method": "r²SCAN", "program": "our DFT code", "energy_above_hull_meV_per_atom": 0, "band_gap_eV": 0.37, "band_gap_with_spin_orbit_eV": 0.17, "magnetic_order": "ferromagnetic"}, "notes_on_the_results": {"notes": ["Both edges belong to the majority spin."]}, "run_times": {"this_property": ["Our DFT code, HSE06 single point with band energies (24 atoms, 12 k-points, bands at 7 k-points, spin-polarised): 2.7 min on 16 vCPUs (AMD EPYC)."]}}